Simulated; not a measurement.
{"series": "Ions by the loss of NMe2 from SnHₙ(NMe2)2, in the gas", "what_changes": "the number of H ligands, n", "about": "These values are gathered from the members' own records, and the series may have further members that aren't given here. A pair of members is compared in the methods that have both. The methods disagree on it if two put it in opposite orders, each by more than any stated margin, and it's otherwise too close to tell if one is within that margin. Signs are counted likewise. A percentage is null where the mean size is within the margin. Agreement between methods doesn't show that they're right.", "quantities": [{"quantity": "the threshold at 0 K of dissociative attachment, with the electron on what is lost, in eV", "methods_and_checks": ["A threshold is the least energy that an electron has to bring for the parts at rest, with no barrier or resonance calculated, and a negative one means that the step gives out energy. Single points in PySCF, in a triple-zeta basis with diffuse functions (quadruple zeta for CCSD(T)), on ωB97X-D3(BJ) structures, with a shared spin–orbit shift and, unless the value is vertical, zero-point energy. A member may never have been made. Each ion has the lowest form that any start reached. Other isomers weren't searched for, and may lie lower. Thresholds of attachment aren't checked against measurements."], "members": [{"member": "e⁻ + Sn(NMe2)2 → Sn(NMe2) + NMe2⁻", "ωB97M-V": 2.05, "PBE0-D3(BJ)": 2.01, "r²SCAN-D4": 1.94, "B2GP-PLYP-D3(BJ)": 2.11, "CCSD(T)": 2.11}, {"member": "e⁻ + SnH(NMe2)2 → SnH(NMe2) + NMe2⁻", "ωB97M-V": 0.5, "PBE0-D3(BJ)": 0.59, "r²SCAN-D4": 0.6, "B2GP-PLYP-D3(BJ)": 0.51, "CCSD(T)": 0.49}, {"member": "e⁻ + SnH2(NMe2)2 → SnH2(NMe2) + NMe2⁻", "ωB97M-V": 1.99, "PBE0-D3(BJ)": 1.89, "r²SCAN-D4": 1.69, "B2GP-PLYP-D3(BJ)": 2.02, "CCSD(T)": 2.07}], "agreement": {"margin": 0.05, "all methods": {"on_each_member's_sign": {"agree": 3, "disagree": 0}, "on_each_pair's_order": {"agree": 2, "disagree": 0, "too_close_to_tell": 1}}, "PBE0-D3(BJ) against ωB97M-V": {"on_each_member's_sign": {"agree": 3, "disagree": 0}, "on_each_pair's_order": {"agree": 3, "disagree": 0}, "mean_difference": -0.0167, "mean_absolute_difference_as_percent_of_the_mean_size": 5.1, "mean_absolute_difference_in_changes_between_members_as_percent_of_their_mean_size": 12.3}, "r²SCAN-D4 against ωB97M-V": {"on_each_member's_sign": {"agree": 3, "disagree": 0}, "on_each_pair's_order": {"agree": 3, "disagree": 0}, "mean_difference": -0.103, "mean_absolute_difference_as_percent_of_the_mean_size": 11.2, "mean_absolute_difference_in_changes_between_members_as_percent_of_their_mean_size": 25.8}, "B2GP-PLYP-D3(BJ) against ωB97M-V": {"on_each_member's_sign": {"agree": 3, "disagree": 0}, "on_each_pair's_order": {"agree": 3, "disagree": 0}, "mean_difference": 0.0333, "mean_absolute_difference_as_percent_of_the_mean_size": 2.2, "mean_absolute_difference_in_changes_between_members_as_percent_of_their_mean_size": 3.2}, "CCSD(T) against ωB97M-V": {"on_each_member's_sign": {"agree": 3, "disagree": 0}, "on_each_pair's_order": {"agree": 2, "disagree": 0, "too_close_to_tell": 1}, "mean_difference": 0.0433, "mean_absolute_difference_as_percent_of_the_mean_size": 3.3, "mean_absolute_difference_in_changes_between_members_as_percent_of_their_mean_size": 5.8}}}, {"quantity": "the threshold at 0 K of dissociative ionisation, in eV", "methods_and_checks": ["A threshold is the least energy that an electron has to bring for the parts at rest, with no barrier or resonance calculated, and a negative one means that the step gives out energy. Single points in PySCF, in a triple-zeta basis with diffuse functions (quadruple zeta for CCSD(T)), on ωB97X-D3(BJ) structures, with a shared spin–orbit shift and, unless the value is vertical, zero-point energy. A member may never have been made. Each ion has the lowest form that any start reached. Other isomers weren't searched for, and may lie lower. The check that follows covers only the members that are marked as within it. On 16 measured thresholds of dissociative ionisation (of halomethanes, three hydrides and three carbonyls), ωB97M-V is off by a mean of 0.25 eV (2.1%), which passes the limit of 3% that was set beforehand, as do its trends."], "members": [{"member": "e⁻ + Sn(NMe2)2 → Sn(NMe2)⁺ + NMe2 + 2 e⁻", "ωB97M-V": 8.84, "PBE0-D3(BJ)": 8.76, "r²SCAN-D4": 8.75, "B2GP-PLYP-D3(BJ)": 8.82, "CCSD(T)": 8.93}, {"member": "e⁻ + SnH(NMe2)2 → SnH(NMe2)⁺ + NMe2 + 2 e⁻", "ωB97M-V": 8.69, "PBE0-D3(BJ)": 8.6, "r²SCAN-D4": 8.6, "B2GP-PLYP-D3(BJ)": 8.74, "CCSD(T)": 8.87}, {"member": "e⁻ + SnH2(NMe2)2 → SnH2(NMe2)⁺ + NMe2 + 2 e⁻", "ωB97M-V": 9.1, "PBE0-D3(BJ)": 8.95, "r²SCAN-D4": 8.85, "B2GP-PLYP-D3(BJ)": 9.04, "CCSD(T)": 9.15}], "agreement": {"margin": 0.05, "all methods": {"on_each_member's_sign": {"agree": 3, "disagree": 0}, "on_each_pair's_order": {"agree": 3, "disagree": 0}}, "PBE0-D3(BJ) against ωB97M-V": {"on_each_member's_sign": {"agree": 3, "disagree": 0}, "on_each_pair's_order": {"agree": 3, "disagree": 0}, "mean_difference": -0.107, "mean_absolute_difference_as_percent_of_the_mean_size": 1.2, "mean_absolute_difference_in_changes_between_members_as_percent_of_their_mean_size": 17.1}, "r²SCAN-D4 against ωB97M-V": {"on_each_member's_sign": {"agree": 3, "disagree": 0}, "on_each_pair's_order": {"agree": 3, "disagree": 0}, "mean_difference": -0.143, "mean_absolute_difference_as_percent_of_the_mean_size": 1.6, "mean_absolute_difference_in_changes_between_members_as_percent_of_their_mean_size": 39.0}, "B2GP-PLYP-D3(BJ) against ωB97M-V": {"on_each_member's_sign": {"agree": 3, "disagree": 0}, "on_each_pair's_order": {"agree": 3, "disagree": 0}, "mean_difference": -0.01, "mean_absolute_difference_as_percent_of_the_mean_size": 0.5, "mean_absolute_difference_in_changes_between_members_as_percent_of_their_mean_size": 26.8}, "CCSD(T) against ωB97M-V": {"on_each_member's_sign": {"agree": 3, "disagree": 0}, "on_each_pair's_order": {"agree": 3, "disagree": 0}, "mean_difference": 0.107, "mean_absolute_difference_as_percent_of_the_mean_size": 1.2, "mean_absolute_difference_in_changes_between_members_as_percent_of_their_mean_size": 31.7}}}, {"quantity": "the threshold at 0 K of dissociative attachment, with the electron on what remains, in eV", "methods_and_checks": ["A threshold is the least energy that an electron has to bring for the parts at rest, with no barrier or resonance calculated, and a negative one means that the step gives out energy. Single points in PySCF, in a triple-zeta basis with diffuse functions (quadruple zeta for CCSD(T)), on ωB97X-D3(BJ) structures, with a shared spin–orbit shift and, unless the value is vertical, zero-point energy. A member may never have been made. Each ion has the lowest form that any start reached. Other isomers weren't searched for, and may lie lower. Thresholds of attachment aren't checked against measurements."], "members": [{"member": "e⁻ + Sn(NMe2)2 → Sn(NMe2)⁻ + NMe2", "ωB97M-V": 1.89, "PBE0-D3(BJ)": 1.7, "r²SCAN-D4": 1.58, "B2GP-PLYP-D3(BJ)": 1.99, "CCSD(T)": 1.96}, {"member": "e⁻ + SnH(NMe2)2 → SnH(NMe2)⁻ + NMe2", "ωB97M-V": 0.37, "PBE0-D3(BJ)": 0.34, "r²SCAN-D4": 0.29, "B2GP-PLYP-D3(BJ)": 0.45, "CCSD(T)": 0.42}, {"member": "e⁻ + SnH2(NMe2)2 → SnH2(NMe2)⁻ + NMe2", "ωB97M-V": 0.57, "PBE0-D3(BJ)": 0.51, "r²SCAN-D4": 0.33, "B2GP-PLYP-D3(BJ)": 0.66, "CCSD(T)": 0.67}], "agreement": {"margin": 0.05, "all methods": {"on_each_member's_sign": {"agree": 3, "disagree": 0}, "on_each_pair's_order": {"agree": 2, "disagree": 0, "too_close_to_tell": 1}}, "PBE0-D3(BJ) against ωB97M-V": {"on_each_member's_sign": {"agree": 3, "disagree": 0}, "on_each_pair's_order": {"agree": 3, "disagree": 0}, "mean_difference": -0.0933, "mean_absolute_difference_as_percent_of_the_mean_size": 9.9, "mean_absolute_difference_in_changes_between_members_as_percent_of_their_mean_size": 10.5}, "r²SCAN-D4 against ωB97M-V": {"on_each_member's_sign": {"agree": 3, "disagree": 0}, "on_each_pair's_order": {"agree": 2, "disagree": 0, "too_close_to_tell": 1}, "mean_difference": -0.21, "mean_absolute_difference_as_percent_of_the_mean_size": 22.3, "mean_absolute_difference_in_changes_between_members_as_percent_of_their_mean_size": 15.1}, "B2GP-PLYP-D3(BJ) against ωB97M-V": {"on_each_member's_sign": {"agree": 3, "disagree": 0}, "on_each_pair's_order": {"agree": 3, "disagree": 0}, "mean_difference": 0.09, "mean_absolute_difference_as_percent_of_the_mean_size": 9.5, "mean_absolute_difference_in_changes_between_members_as_percent_of_their_mean_size": 1.3}, "CCSD(T) against ωB97M-V": {"on_each_member's_sign": {"agree": 3, "disagree": 0}, "on_each_pair's_order": {"agree": 3, "disagree": 0}, "mean_difference": 0.0733, "mean_absolute_difference_as_percent_of_the_mean_size": 7.8, "mean_absolute_difference_in_changes_between_members_as_percent_of_their_mean_size": 3.3}}}]}